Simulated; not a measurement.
{"film": "amorphous In–Ga oxide (In:Ga = 1:5)", "defect": "one added H", "method": "Plane-wave PAW DFT in VASP 6.6.1, with the potentials In_d, Ga_d_GW, Zn, O and H, at 450 eV, in a periodic amorphous cell of about 72 metal atoms, made self-consistent at the one k-point (¼, ¼, ¼). Each run begins with a rough one in PBEsol, which in a charged cell gives a BRMIX warning, as it starts from neutral atoms. Every run is a single point at a structure that r²SCAN relaxed in our DFT code, in a cell that a learned potential had quenched. A defect's structure is a minimum from a search about one site. It needn't be the lowest there, nor its charge the stable one. The cell has one defect for about 100 O, and a uniform background cancels any charge. Its O are matched to the perfect film's by the least movement, which also names any vacant site, and a distance from the defect is from the nearest of that site and its H. The O K edge is the absorption of X-rays by one O's 1s electron, in the dipole approximation, as the mean of three polarisations. The cell is made self-consistent, without spin, with a whole 1s electron or half of one taken from that O and from the cell, in the meta-GGA r²SCAN or LAK. With that density held, the empty levels are found at four special k-points. A line's energy is its level, plus the cost in total energy of the whole hole in the same functional, plus one constant for each method, which puts crystalline ZnO's highest peak at 537.6 eV, the median of seven published spectra, which span 1.1 eV. Lines are Gaussians, 1 eV wide at half height, and there are no vibrations or excitations of a second electron. Everything is for 528 to 548 eV. The edge is where the cross-section first reaches 0.25 Mb, the mean energy is weighted by it, and a peak is a maximum that stands out by 3% of the highest. An initial-state shift is the depth of r²SCAN's 1s level with no hole, less the mean in the perfect cell. For that, the levels of the half of the atoms that lie furthest from the defect are aligned with the perfect cell's. The O is the hydroxyl's, or at a vacancy the one within 4 Å whose level the vacancy changes most, up or down. It's compared with the O at the same site of the perfect film. A film's spectrum would be the mean over all its O. The initial-state shifts aren't corrected for the charged defect's periodic images or background. In, Ga and Zn count as bonded to O within 2.65, 2.35 and 2.5 Å, and to H within 2.45, 2.2 and 2.25, and H to O within 1.3.", "film's_making": "The film is modelled by 8 cubic, periodic and stoichiometric cells of 180 atoms, with no surface and no hydrogen of their own. A learned potential cooled each from a melt, at 10 K/ps from 1,900 to 700 K, at no pressure. r²SCAN relaxed the cells to zero pressure, though a cube keeps a shear stress of about 1 GPa, and aged them: it put a vacancy (neutral, and +2) or a proton at each O, or a hydride beside each metal atom, relaxed, undid that and relaxed again, and kept any form that was over 0.04 eV lower with no O–O or metal–metal bond. A wider search can still find lower ones. A sputtered or ALD film isn't made so, and its structure may differ.", "known_errors": "At three sites in r²SCAN with a whole hole, a 3×3×3 mesh in place of the four k-points changed the cross-section by 1% on average, and moved the edge and peaks by at most 0.1 eV, though a faint peak can come or go. No larger cell was tried, and no second code has repeated a spectrum.", "lab_check": "Six measured peaks of crystalline β-Ga₂O₃, In₂O₃ and Mg(OH)₂ were compared with our nearest ones. On the scale that we had fixed beforehand, from the highest peaks of ZnO and MgO, r²SCAN's with a whole hole were 1.0 eV off on average, or 30% of the peaks' spacing, which misses our bar of 15%. That matched different peaks of MgO, so after seeing the spectra we set the scale here on ZnO alone. On it the miss is 0.5 eV (15%) with a whole hole in either functional, which is no fresh test. Half a hole does as well on the oxides, but gives no separate first peak in the hydroxide. The heights weren't checked, and we found no measured spectrum of a film like these or of a defect.", "series": "O K edges: added H atoms in amorphous In–Ga oxide (In:Ga = 1:5)", "cell": {"name": "cell 8, site 93", "atoms_with_no_defect": "In12 Ga60 O108", "side_Å": 12.98, "film's_density_g/cm³": 5.5}, "charge": "+1", "hydrogen_is": "a hydroxyl", "atoms_within_4_Å_of_the_defect_or_described_below,_by_their_numbers_in_this_cell,_xyz_in_Å": "H 180: 0.00 0.00 0.00; O 144: 0.53 0.16 0.83; O 82: -1.20 -0.17 -1.18; Ga 47: 1.80 -1.20 1.05; O 76: 0.75 1.92 -1.45; In 2: -0.96 1.16 2.07; Ga 32: -0.48 -1.53 -2.17; O 169: -2.23 -0.39 1.55; Ga 51: -2.86 -0.15 -0.21; Ga 21: 1.16 2.73 0.10; In 0: -1.28 2.00 -1.95; O 136: 1.27 -1.16 -2.58; O 107: 0.79 -2.78 1.24; O 128: -2.68 1.76 -0.34; O 93: -0.07 2.93 1.39; O 75: 3.20 -0.79 -0.07; O 125: -0.44 -3.22 -1.42; O 114: 2.89 2.20 0.49; In 1: 1.56 0.89 -3.20; Ga 24: 3.68 0.91 -0.62; O 85: 0.27 0.92 3.77; O 143: 2.53 -1.12 2.76; O 123: -3.39 -1.81 -0.88", "O": "atom 144", "is": "a hydroxyl's O", "neighbours_(and_how_many_O_each_metal_has)": "Ga at 1.87 Å (4 O), In at 2.19 Å (5 O); H at 0.999 Å", "from_the_defect_Å": 1.0, "in_the_perfect_film": "Ga at 1.82 Å (4 O), Ga at 1.90 Å (4 O), In at 2.14 Å (5 O)", "moved_from_there_Å": 0.27, "initial-state_shift_in_r²SCAN_eV": 0.72, "of_which_the_change_from_the_perfect_film_eV": 0.84, "absorption_in_the_perfect_film": {"cross-section_in_Mb_at_every_0.5_eV_from_528_eV": {"r²SCAN, whole hole": "0.00 0.00 0.00 0.00 0.00 0.00 0.01 0.03 0.12 0.31 0.56 0.71 0.84 0.94 0.80 0.60 0.57 0.76 0.98 1.13 1.25 1.11 0.84 0.69 0.60 0.53 0.56 0.57 0.52 0.42 0.34 0.31 0.29 0.30 0.33 0.32 0.30 0.32 0.36 0.35 0.30", "r²SCAN, half a hole": "0.00 0.00 0.00 0.00 0.00 0.00 0.02 0.07 0.15 0.28 0.44 0.57 0.74 0.85 0.74 0.56 0.57 0.73 0.87 1.06 1.31 1.40 1.27 1.08 0.88 0.81 0.82 0.77 0.68 0.56 0.47 0.41 0.38 0.40 0.39 0.36 0.36 0.41 0.44 0.40 0.33", "LAK, whole hole": "0.00 0.00 0.00 0.00 0.00 0.00 0.01 0.04 0.13 0.33 0.56 0.70 0.85 0.93 0.78 0.60 0.58 0.74 0.91 1.07 1.19 1.06 0.81 0.67 0.59 0.53 0.55 0.57 0.51 0.41 0.33 0.29 0.28 0.29 0.32 0.31 0.30 0.31 0.36 0.34 0.29"}, "peaks_in_eV_(and_Mb)": {"r²SCAN, whole hole": "534.4 (0.94), 538.0 (1.25), 541.3 (0.57), 547.2 (0.37)", "r²SCAN, half a hole": "534.5 (0.85), 538.4 (1.40), 546.9 (0.44)", "LAK, whole hole": "534.4 (0.94), 538.0 (1.19), 541.4 (0.57), 547.1 (0.36)"}, "edge_eV": {"r²SCAN, whole hole": 532.37, "r²SCAN, half a hole": 532.4, "LAK, whole hole": 532.33}, "mean_energy_eV": {"r²SCAN, whole hole": 538.79, "r²SCAN, half a hole": 539.29, "LAK, whole hole": 538.75}}, "absorption_with_the_defect": {"cross-section_in_Mb_at_every_0.5_eV_from_528_eV": {"r²SCAN, whole hole": "0.00 0.00 0.00 0.00 0.00 0.00 0.00 0.00 0.00 0.02 0.08 0.22 0.48 0.66 0.64 0.64 0.69 0.75 0.80 0.83 1.02 1.41 1.65 1.51 1.27 1.01 0.78 0.66 0.58 0.48 0.38 0.33 0.31 0.29 0.27 0.27 0.32 0.35 0.32 0.31 0.33", "r²SCAN, half a hole": "0.00 0.00 0.00 0.00 0.00 0.00 0.00 0.00 0.01 0.04 0.10 0.21 0.36 0.50 0.57 0.62 0.63 0.58 0.56 0.57 0.66 0.91 1.16 1.32 1.42 1.49 1.55 1.47 1.23 0.89 0.64 0.51 0.46 0.39 0.34 0.38 0.43 0.41 0.38 0.39 0.43", "LAK, whole hole": "0.00 0.00 0.00 0.00 0.00 0.00 0.00 0.00 0.00 0.02 0.07 0.19 0.43 0.64 0.66 0.66 0.71 0.78 0.82 0.82 0.97 1.33 1.61 1.49 1.25 1.00 0.77 0.64 0.57 0.49 0.39 0.34 0.31 0.29 0.27 0.26 0.30 0.34 0.32 0.31 0.32"}, "peaks_in_eV_(and_Mb)": {"r²SCAN, whole hole": "539.0 (1.65)", "r²SCAN, half a hole": "535.8 (0.63), 541.0 (1.56), 546.0 (0.43)", "LAK, whole hole": "539.1 (1.62)"}, "edge_eV": {"r²SCAN, whole hole": 533.56, "r²SCAN, half a hole": 533.66, "LAK, whole hole": 533.64}, "mean_energy_eV": {"r²SCAN, whole hole": 539.56, "r²SCAN, half a hole": 540.37, "LAK, whole hole": 539.56}}, "change_from_the_perfect_film_eV": {"edge": {"r²SCAN, whole hole": 1.2, "r²SCAN, half a hole": 1.26, "LAK, whole hole": 1.3}, "mean energy": {"r²SCAN, whole hole": 0.77, "r²SCAN, half a hole": 1.08, "LAK, whole hole": 0.81}}, "run_times": ["r²SCAN ground state, with core levels and field gradients, in VASP, 2 runs (180 to 181 atoms): 735 to 784 s each on 16 vCPUs (AMD EPYC, Intel Xeon).", "r²SCAN single point with a core hole, and its absorption at that density, in VASP, 2 runs (180 to 181 atoms): 3,030 to 3,455 s each on 16 vCPUs (AMD EPYC, Intel Xeon).", "r²SCAN single point with half a core hole, and its absorption at that density, in VASP, 2 runs (180 to 181 atoms): 2,002 to 2,600 s each on 16 vCPUs (AMD EPYC, Intel Xeon).", "LAK single point with a core hole, and its absorption at that density, in VASP, 2 runs (180 to 181 atoms): 2,922 to 2,981 s each on 16 vCPUs (AMD EPYC).", "LAK ground state, with core levels and field gradients, in VASP, 2 runs (180 to 181 atoms): 820 to 1,049 s each on 16 vCPUs (AMD EPYC, Intel Xeon)."]}